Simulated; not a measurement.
{"fragment": "Co(CO)4", "formula": "CoC4O4", "covered_by": "Cl*, 9 in the cell, or 8.1 a nm²", "face": "CoSi₂(111)", "about": "Part of a network of reactions for the thermal atomic layer deposition of CoSi2 on itself. The slab was cut from the crystal at rev-vdW-DF2's lattice (a = 5.349 Å), and is 10.7 Å thick, with its lowest 50% of atoms held and Si outermost. In rev-vdW-DF2 it had the lowest surface energy of 18 endings of 9 low-index faces that aren't polar, each in its smallest cell, at chemical potentials midway between those of the film's equilibria with its two neighbouring solids. In rev-vdW-DF2's tests of this slab with Cl, CO and an adatom, a finer k-mesh than the energies' moved an energy of adsorption by up to 0.02 eV (1.6%), a wider cell (where the site was the same) by 0.01 eV (1.2%), and more held layers by 0.09 eV (7.5%), where the percentages are of those energies' mean size.", "method": "Plane-wave PAW DFT in our DFT code. rev-vdW-DF2 made the structures and vibrations, from starts that learned potentials proposed, and r²SCAN+rVV10, optB88-vdW and RPBE are single points on those structures. optB88-vdW is close kin to rev-vdW-DF2, so their agreement shows little. RPBE has no dispersion, so it binds large fragments too weakly, to the slab and to each other. A star marks what is adsorbed. Energies are electronic, with no zero-point energy unless they say so. PET-MAD ran with D3 dispersion. The slab is Co36Si72, with its lowest 54 atoms held, in a cell of 1.12 nm² by 32.5 Å, with a dipole correction. Its k-mesh is 2×2 shifted for structures and 3×3 shifted for energies, which are extrapolated from a Gaussian smearing of 0.2 eV. Each energy had a search for lower electronic states. rev-vdW-DF2's also tested for a magnet, and the other methods have spin only where it found one. In a bond or a structure the slab's atoms are marked (s) and the layer's (l), and z is from the slab's highest atom under the layer alone. Atoms count as bonded within 1.22 times the sum of their covalent radii plus 0.1 Å, and hollows of different stacking aren't told apart. Wavenumbers are with the slab held still, so by the reduced mass the stretch of a bond to one of its atoms is too low, by up to about half where that atom is much the lighter. The layer is held still too, so the stretch of a heavy atom's bond to one of its light atoms can be several times too low. The layer's copies are spectators, and whatever the equation names is added to them. Every structure has that same count, which stay whole on the slab but are arranged anew, and its energy is taken against the layer alone, as its own search arranged it, which needn't be the lowest way. What is added can squeeze the spectators into the rest of a small cell, which can cost more than on a wide face at this coverage. Only a metal atom that is added, bare or in a complex, may bond to spectators, and not if one of its ligands is their like. Any other bond to one counts as another species, and so as another step. Whether such a layer would form, or last at a process's temperature, isn't tested here.", "the_layer_alone_in_rev-vdW-DF2": {"copies_by_their_bonds": {"Cl to 1 Si": 9}, "it_rebuilds_the_face": "It moves atoms of the slab by up to about 0.9 Å."}, "known_errors": ["Against 9 binding energies of H, O and small molecules on Ru, Rh and Ir, derived from measurements, the mean absolute error was 0.33 eV (29% of the mean size) in rev-vdW-DF2, 0.49 (43%) in r²SCAN+rVV10, 0.33 (29%) in optB88-vdW and 0.29 (25%) in RPBE. In rev-vdW-DF2, all of them were too strong. RPBE's error is mostly that of NH₃ and two alkanes, which it binds too weakly or not at all. In rev-vdW-DF2, 7 differences between them of over 0.2 eV (0.61 on average) were 25% off, and 100% had the right sign. So rev-vdW-DF2 missed our pass mark (0.2 eV and 25%, with differences under 50% off and 85% right in sign). Trends between faces are barely tested. No measured case had a halogen, a precursor or a large ligand, or was on Mo or a compound.", "In all 26 whole reactions that were checked against tabulated enthalpies (of metal halides, carbonyls and RuO₄), all four methods put the way from the gaseous precursor to the film too far uphill, by a mean 1.6 to 1.9 eV a molecule (47% to 57% of the mean size). Their spread doesn't show this error, and how it's shared among the steps is unknown.", "That check is of clean faces. Among spectators only two values were checked, water's binding among O on Ru and CO's barrier to burning among O on Rh (with 0.44 of a layer, against the measured 0.5), and the mean absolute error was 0.18 eV (20% of the mean size) in rev-vdW-DF2, 0.33 (37%) in r²SCAN+rVV10, 0.18 (21%) in optB88-vdW and 0.27 (30%) in RPBE. These are too few for a pass.", "A lower arrangement may exist. A fragment that is no step's reactant has seldom had such a start.", "Of 161 random states and tops on covered faces, a search twice as long from another seed found one lower by over 0.1 eV for 29 (18%), by 1.12 eV at most, and only a higher one for 25. It found one for 1 of the 2 that had none.", "In 14 random cases with no spin in the narrower cells, VASP's r²SCAN+rVV10 gave the saddles' heights over their two ends within 0.008 eV of this program's on average (1.0% of their mean size), and 0.04 eV at worst."], "search": "The learned potential PET-MAD relaxed 112 starts, and then 64 changes to the lowest. The starts brought the free molecule down onto the layer or into a hole in it, or took its poses from the clean face, so a lower form may lie behind a barrier. Some were set aside, as a spectator rose out of contact with the slab (2 starts). Another learned potential relaxed the lowest again. DFT relaxed 5 of the proposed structures.", "reaction": "Co(CO)4(g) → Co(CO)4*", "its_energy_eV": {"covered": {"rev-vdW-DF2": -0.34, "r²SCAN+rVV10": -0.4, "optB88-vdW": -0.49, "RPBE": 0.17, "range": "0.66 eV, 189% of their mean size (0.15 eV without RPBE)", "signs": "differ, but only by RPBE's"}, "clean": {"rev-vdW-DF2": -1.89, "r²SCAN+rVV10": -2.08, "optB88-vdW": -1.81, "RPBE": -0.58}}, "rise_from_the_clean_face_eV": {"rev-vdW-DF2": 1.55, "r²SCAN+rVV10": 1.68, "optB88-vdW": 1.32, "RPBE": 0.75, "range": "0.93 eV, 70% of their mean size (0.36 eV without RPBE)", "signs": "agree"}, "in_rev-vdW-DF2": {"bonded": "it lies clear of the slab", "bonded_on_the_clean_face": "Co to 1 Co and 1 Si; C to 1 Co and 1 Si; O to 1 Si", "bonds_to_the_slab_Å": "none, and the nearest contact is 5.30 Å", "own_bonds_Å": {"Co1–C2": 1.81, "C2–O3": 1.15, "Co1–C4": 1.81, "C4–O5": 1.15, "Co1–C6": 1.81, "C6–O7": 1.15, "Co1–C8": 1.78, "C8–O9": 1.15}, "bader_charge_e": 0.01, "bader_charges_e": {"Co1": 0.69, "C2": 0.92, "O3": -1.11, "C4": 0.92, "O5": -1.11, "C6": 0.92, "O7": -1.11, "C8": 0.97, "O9": -1.1}, "work_function_eV": {"the_layer_alone": 5.96, "with_it": 6.07}, "moment_of_the_cell_μB": 0.97, "wavenumbers_cm-1": "13 15 26 37 37 38 66 67 82 83 91 314 314 319 404 405 406 463 473 474 512 512 517 1994 1995 2010 2055", "to_the_nearest_spectators_Å": ["Co1–Cl(l) 3.24", "O7–Cl(l) 3.47", "O3–Cl(l) 3.47"], "structure_Å": "Co1 0.00 0.00 5.30; C2 -1.55 0.90 5.06; O3 -2.55 1.47 4.97; C4 0.00 -1.79 5.06; O5 0.00 -2.94 4.97; C6 1.55 0.90 5.06; O7 2.55 1.47 4.96; C8 0.00 0.00 7.08; O9 0.00 0.00 8.23; Cl(l) 0.01 -0.03 2.06; Cl(l) 1.90 3.25 2.06; Cl(l) -1.89 3.25 2.06"}, "notes": ["Co(CO)4* is bound differently on the clean face (Co to 1 Co and 1 Si; C to 1 Co and 1 Si; O to 1 Si), so the two faces' values are of unlike states."], "doubts": ["Some of these results are doubtful; see the notes after them."], "notes_on_the_results": {"doubts": ["Co(CO)4*, with the layer, moves an atom of the slab by about 0.93 Å, so it doesn't simply lie on the face as that was cut."]}, "run_times": ["a search for a fragment's layers with the learned potential PET-MAD (126 atoms): 2,509 s on 16 vCPUs (AMD EPYC).", "anneals by molecular dynamics, and relaxations with a learned potential, and not DFT (117 atoms): 111 s on one shared H100.", "relaxations with a learned potential, and not DFT, 2 runs (117 to 126 atoms): 1 to 3 s each on one shared H100.", "rev-vdW-DF2 relaxation of a slab in our DFT code, 7 runs (117 to 126 atoms): 76 to 1,931 s each on 16 vCPUs (AMD EPYC, Intel Xeon).", "rev-vdW-DF2 single point on a slab in our DFT code, with a search for lower electronic states, 5 runs (117 to 126 atoms): 26 to 644 s each on 16 vCPUs (AMD EPYC, Intel Xeon).", "a search for a fragment's poses with the learned potential PET-MAD (117 atoms): 2,709 s on 16 vCPUs (AMD EPYC).", "a search for a fragment's poses among spectators with the learned potential PET-MAD (126 atoms): 2,443 s on 16 vCPUs (AMD EPYC).", "r²SCAN+rVV10 single point on a slab in our DFT code, with a search for lower electronic states, 3 runs (117 to 126 atoms): 190 to 589 s each on 16 vCPUs (AMD EPYC, Intel Xeon).", "optB88-vdW single point on a slab in our DFT code, with a search for lower electronic states, 3 runs (117 to 126 atoms): 54 to 88 s each on 16 vCPUs (AMD EPYC, Intel Xeon).", "RPBE single point on a slab in our DFT code, with a search for lower electronic states, 3 runs (117 to 126 atoms): 48 to 59 s each on 16 vCPUs (AMD EPYC).", "rev-vdW-DF2 single point on a slab in our DFT code, with a search for lower electronic states (126 atoms): 256 s on 32 vCPUs (AMD EPYC).", "rev-vdW-DF2 force constants of an adsorbate by finite differences in our DFT code, 2 runs (126 atoms): 970 to 2,478 s each on 16 vCPUs (AMD EPYC, Intel Xeon).", "r²SCAN+rVV10 single point on a slab in our DFT code, with a search for lower electronic states (126 atoms): 264 s on 32 vCPUs (AMD EPYC).", "optB88-vdW single point on a slab in our DFT code, with a search for lower electronic states (126 atoms): 221 s on 32 vCPUs (AMD EPYC).", "RPBE single point on a slab in our DFT code, with a search for lower electronic states (126 atoms): 178 s on 32 vCPUs (AMD EPYC).", "rev-vdW-DF2 relaxation with a molecule's height held in our DFT code, with the learned potential PET-MAD choosing the steps (126 atoms): 211 s on 16 vCPUs (AMD EPYC)."]}